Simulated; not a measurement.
{"formula": "Na3Mn2InSe6", "space_group": "C2/m", "property": "magnetic ground state among collinear orders", "method": {"name": "r²SCAN", "program": "dft", "known_error": "On metals of V to Ni other than oxides and halides in our tests, it told rightly whether a magnet has a net moment or is an antiferromagnet in 82 of 96, made strong magnets' net moments 14% too large on average, and gave moments to 13 of 22 that have no magnetic order. Its competing phases and elements may have used any of our builds. Put on one zero, their energies agreed within 0.13 meV per atom in nine of ten, but about one magnetic run in fifty ended in another state."}, "notes": ["The moments are spins alone, and a site's is that within a sphere whose radius is about 0.4 of its atom's shortest bond.", "A label such as Se1 counts that element's sites, in the structure's order.", "The polarisation is averaged over about 0.1 eV.", "Without a U, r²SCAN can turn an insulating sulfide or selenide with moments into a metal, as r²SCAN did GaV₄S₈ in our tests, though most such metals had no gap in HSE06 either.", "r²SCAN can give a metal moments that are too large, or that the real one lacks, and can choose the wrong order."], "caution": "Some of these results are doubtful; see the notes after them.", "values": {"magnetic_order": "ferromagnetic", "kind_of_order_is_decided_in_this_method": true, "net_moment_μB_per_formula_unit": 8.0, "magnetisation_T": 0.35, "site_moments_μB": {"Mn": 4.03, "Se1": -0.08, "Se2": -0.08}, "spin_polarisation_at_fermi_level_percent": 100, "whole_band_gap_of_the_insulating_spin_eV": 1.71, "list_of_orders": [{"order": "parallel spins", "energy_meV_per_magnetic_atom": 0}, {"order": "spins opposed in none of the Mn–Mn pairs at 3.86 Å and half at 7.28 Å", "energy_meV_per_magnetic_atom": 7.5}, {"order": "spins opposed in none of the Mn–Mn pairs at 3.86 Å and all at 7.28 Å", "energy_meV_per_magnetic_atom": 14.8}, {"order": "spins opposed in 2/3 of the Mn–Mn pairs at 3.86 Å and 3/4 at 7.28 Å", "energy_meV_per_magnetic_atom": 49}, {"order": "spins opposed in all of the Mn–Mn pairs at 3.86 Å and half at 7.28 Å", "energy_meV_per_magnetic_atom": 124}]}, "structure": {"cell": {"a": 6.685, "b": 11.582, "c": 7.279, "beta": 107.89}, "sites": [["Na", "2a", 0, 0, 0], ["Na", "4g", 0, 0.3365, 0], ["Mn", "4h", 0, 0.1668, 0.5], ["In", "2d", 0, 0.5, 0.5], ["Se", "4i", 0.2243, 0, 0.7124], ["Se", "8j", 0.2448, 0.3267, 0.7121]], "relaxed_in": "r²SCAN", "starting_structure": "a calculated one from the Alexandria database"}, "ground_state": {"method": "r²SCAN", "program": "dft", "energy_above_hull_meV_per_atom": 17}, "notes_on_the_results": {"notes": ["By their coarse meshes of k-points, the list's energies can be several meV off.", "This is the lowest state found from 13 collinear starts. The list's distances and energies, per Mn, are from rougher runs with fewer k-points, on the structure relaxed from parallel spins. With the two compared states relaxed and with the full k-points, the best other state of short period (spins opposed in none of the pairs at 3.86 Å and all at 7.28 Å) lies 14.5 meV per Mn higher. An order that turns over less often, as with two layers up and two down, or unevenly, as with one spin in four, lies closer to parallel spins, at +8.2 meV per Mn with the full k-points, but isn't counted as the best other state. The list leaves out further states, from +51 up.", "It is a half-metal, with its gap in the minority spin."]}}